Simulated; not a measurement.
{"formula": "Rb2AgNbS4", "space_group": "Fddd", "property": "Seebeck coefficient against doping and temperature", "of": {"carriers": "electrons"}, "method": {"name": "Boltzmann equation at a constant relaxation time, on r²SCAN's bands with spin–orbit coupling and without rVV10", "program": "The DFT code and BoltzTraP2 26.3.1", "known_error": "In our only tests with gaps over 1 eV in r²SCAN, on three oxides and TiCoSb, whose gaps reach 2.2 eV, it fell short of all 14 measured coefficients, typically by a third. Our checks add no k-points between the lines that a note describes, so a value can occasionally be off by several times what they show, above all where many bands cross near an edge, as in a supercell."}, "notes": ["Each mass is that of one parabolic band with as many electrons and the same conductivity or Seebeck coefficient.", "The values without an axis are for grains of all orientations side by side.", "While one sign of carrier conducts, the coefficient depends on how the relaxation time changes with energy, and not on its length. The second set of values has scattering in proportion to the density of states, which in doped crystals missed measurements by more, nearly always falling short, and sometimes had the wrong sign.", "Doping only moves the Fermi level in the static crystal's bands, which is crude at 10²¹ per cm³. Phonon drag and polarons are left out, and whether the crystal can be so doped or so heated isn't calculated.", "The remaining notes are on the crystal's structure and ground state.", "r²SCAN+rVV10 puts Cu's and Ag's filled d levels too high, so such a compound's gap is typically 0.6 to 1.1 eV too narrow, and can close."], "caution": "Some of these results are doubtful; see the notes after them.", "values": {"net_doping_per_cm3": [1e+18, 1e+19, 1e+20, 1e+21], "seebeck_coefficient_microvolt_per_K": {"300 K": [-716, -518, -320, -124], "600 K": [-767, -568, -370, -170], "900 K": [-798, -599, -401, -202]}, "seebeck_coefficient_with_scattering_by_density_of_states_microvolt_per_K": {"300 K": [-680, -481, -285, -100], "600 K": [-744, -545, -347, -150], "900 K": [-786, -588, -390, -194]}, "seebeck_coefficient_by_axis_microvolt_per_K": {"a": {"300 K": [-720, -522, -324, -124], "600 K": [-762, -564, -365, -163], "900 K": [-790, -592, -394, -194]}, "b": {"300 K": [-711, -513, -316, -130], "600 K": [-777, -578, -380, -184], "900 K": [-810, -611, -413, -215]}, "c": {"300 K": [-712, -513, -314, -109], "600 K": [-757, -559, -360, -160], "900 K": [-789, -591, -392, -194]}}, "conductivity_over_relaxation_time_1e18_per_ohm_m_s": {"300 K": [0.0081, 0.08, 0.8, 7.3], "600 K": [0.0059, 0.059, 0.58, 5.2], "900 K": [0.0044, 0.044, 0.44, 4.0]}, "conductivity_over_relaxation_time_by_axis_1e18_per_ohm_m_s": {"a": {"300 K": [0.012, 0.12, 1.2, 12], "600 K": [0.0091, 0.091, 0.9, 8.0], "900 K": [0.0066, 0.066, 0.66, 5.9]}, "b": {"300 K": [0.0082, 0.082, 0.81, 7.2], "600 K": [0.0062, 0.062, 0.61, 5.6], "900 K": [0.0049, 0.049, 0.49, 4.5]}, "c": {"300 K": [0.0034, 0.034, 0.34, 3.0], "600 K": [0.0023, 0.023, 0.23, 2.0], "900 K": [0.0017, 0.017, 0.17, 1.5]}}, "fermi_level_above_the_conduction_band_bottom_eV": {"300 K": [-0.16, -0.1, -0.03, 0.04], "600 K": [-0.36, -0.25, -0.13, 0.01], "900 K": [-0.59, -0.41, -0.23, -0.04]}, "conductivity_mass_in_electron_masses": {"300 K": [3.5, 3.5, 3.5, 3.8], "600 K": [4.8, 4.8, 4.8, 5.4], "900 K": [6.4, 6.4, 6.5, 7.1]}, "seebeck_mass_in_electron_masses": {"300 K": [5.6, 5.6, 5.5, 4.7], "600 K": [4.2, 4.1, 4.1, 3.7], "900 K": [3.5, 3.5, 3.5, 3.3]}, "highest_power_factor_over_relaxation_time_1e10_W_per_m_K2_s": {"300 K": 13, "600 K": 15, "900 K": 16}, "doping_at_that_power_factor_per_cm3": {"300 K": 5e+20, "600 K": 8e+20, "900 K": 1e+21}, "seebeck_coefficient_at_that_power_factor_microvolt_per_K": {"300 K": -179, "600 K": -194, "900 K": -202}, "gap_of_these_bands_eV": 2.48}, "structure": {"origin_choice": 2, "cell": {"a": 5.906, "b": 13.459, "c": 23.266}, "sites": [["Rb", "16g", 0.125, 0.125, 0.4443], ["Ag", "8a", 0.125, 0.125, 0.125], ["Nb", "8b", 0.125, 0.125, 0.625], ["S", "32h", 0.0917, 0.2737, 0.9322]], "relaxed_in": "r²SCAN+rVV10", "starting_structure": "a measured one from the Crystallography Open Database"}, "ground_state": {"method": "r²SCAN+rVV10", "program": "dft", "energy_above_hull_meV_per_atom": 0, "magnetic_order": "none"}, "notes_on_the_results": {"notes": ["The bands have a gap of 2.48 eV, against a gap of 2.48 eV without spin–orbit coupling.", "Within 0.3 eV of their bottom, the conduction bands have minima at Γ (one valley), at the zone-boundary point k = (0, 0, 1) (one valley, 0.01 eV higher), at a point near k = (0.47, 0, 0) (2 valleys, 0.01 eV higher), at a point near k = (0.29, 0.01, 0.01) (2 valleys, 0.12 eV higher) and further off at other points. Here k is in the reciprocal axes of the conventional cell. Valleys with a barrier of under 15 meV between them count as one. Where two bands cross, the interpolation can make the crossing look like a valley.", "The sums count the calculated bands' states within 1.2 eV of the band edges, with BoltzTraP2's limit on the Fermi function's argument (fd._FD_XMAX) set to 60. For the second set, our script finds the mean squared velocity at each energy in bins of 0.005 meV, on up to eight randomly shifted k-meshes.", "BoltzTraP2 interpolated the bands from 455 k-points that symmetry leaves distinct, and misses further points near the edges by about 1 meV. The crystal's lattice planes lie up to 11.6 Å apart, so each k-point near a band edge was put on a line of 16 across the zone, at right angles to those planes. As a check, the sums were repeated with lines of half as many, and with a Fourier series that is smoother from one line to the next, each time with other random shifts. That changes the given tables of Seebeck coefficients and conductivities by 3% or less, with a coefficient's size taken as at least 86 μV/K and at most 500.", "The highest power factor is sought among the dopings of 10¹⁷ to 10²¹ per cm³ that give the coefficient the carriers' own sign, and leave the Fermi level within 0.5 eV of the gap. At 900 K it is still rising at one of those limits."]}, "run_times": {"this_property": ["r²SCAN single point, 2 runs (16 atoms): 11 s (20 k-points) and 24 s (120 k-points) on 4 vCPUs (AMD EPYC).", "r²SCAN single point with band energies (16 atoms, 20 k-points, bands at 64 k-points): 11 s on 16 vCPUs (AMD EPYC).", "r²SCAN single point with band energies (16 atoms, 20 k-points, bands at 20 k-points): 22 s on 4 vCPUs (AMD EPYC).", "r²SCAN+SOC single point with band energies, 2 runs (16 atoms, 20 k-points): 31 s (bands at 32 k-points) and 78 s (bands at 110 k-points) on 16 vCPUs (AMD EPYC).", "r²SCAN+SOC single point with band energies, 2 runs (16 atoms, 20 k-points): 3.1 min (bands at 177 k-points) and 3.2 min (bands at 178 k-points) on 16 vCPUs (Intel Xeon).", "BoltzTraP2, band interpolation and Boltzmann transport, 3 runs (16 atoms, 17 bands): from 24 s to 29 s (both of those: 455 irreducible k-points) on 4 vCPUs (AMD EPYC), summing to 77 s.", "BoltzTraP2, band interpolation and search for valleys (16 atoms, 17 bands, 106 irreducible k-points): 2 s on 4 vCPUs (AMD EPYC).", "Together these used 2.4 vCPU-hours."]}}